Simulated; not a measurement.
{"formula": "HfTiSnC", "space_group": "P-3m1", "property": "band gap", "method": {"name": "HSE06, without phonons or spin–orbit coupling", "program": "dft", "known_error": "In our tests HSE06 closed several narrow gaps, of up to 0.3 eV, and an optical one of 0.75 eV. A zero can also be false where the real crystal has a lower symmetry."}, "values": {"band_gap_eV": 0.0, "band_gap_with_spin_orbit_eV": null}, "structure": {"cell": {"a": 3.249, "c": 14.115}, "sites": [["Hf", "2d", "1/3", "2/3", 0.0888], ["Ti", "2d", "1/3", "2/3", 0.423], ["Sn", "2d", "1/3", "2/3", 0.7392], ["C", "1a", 0, 0, 0], ["C", "1b", 0, 0, 0.5]], "relaxed_in": "r²SCAN", "starting_structure": "a calculated one from the Open Quantum Materials Database"}, "ground_state": {"method": "r²SCAN", "program": "dft", "energy_above_hull_meV_per_atom": 20, "band_gap_eV": 0.0, "band_gap_with_spin_orbit_eV": 0.0, "magnetic_order": "none"}, "notes_on_the_results": {"notes": ["HSE06 with spin–orbit coupling wasn't run, since so plain a metal would have no gap with it either."]}, "run_times": {"this_property": ["HSE06 single point with band energies (8 atoms, 144 k-points, bands at 5 k-points): 32 s on 16 vCPUs (Intel Xeon)."]}}